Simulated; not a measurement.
{"formula": "CuInSeS", "space_group": "Cc", "property": "relaxed structure and formation energy", "method": {"name": "r²SCAN", "program": "dft", "known_error": "On compounds other than oxides and halides in our tests, it missed measured formation enthalpies by 0.06 eV per atom and volumes by 1.6% on average. Its competing phases and elements may have used any of our builds. Put on one zero, their energies agreed within 0.13 meV per atom in nine of ten, but about one magnetic run in fifty ended in another state."}, "notes": ["A learned potential took the relaxation's first steps, and DFT finished it. No distortion of lower symmetry was looked for, except any that an order of spins or orbitals brings, so the crystal may be unstable against one.", "The hull is built from a list of measured and predicted phases of these elements, in the same method. Most of those were relaxed by a learned potential and then loosely by DFT, which in a few left the potential's cell as it was.", "In our tests the cohesive energies of 22 transition metals missed by 0.4 eV per atom on average, and a compound carries its elements' errors in proportion.", "r²SCAN puts Cu's and Ag's filled d levels too high, so such a compound's gap is typically 0.6 to 1.1 eV too narrow, and can close."], "caution": "Some of these results are doubtful; see the notes after them.", "values": {"formation_energy_eV_per_atom": -0.598, "energy_above_hull_meV_per_atom": 2, "cohesive_energy_eV_per_atom": 3.54, "band_gap_eV": 0.25, "gap_is_direct": true, "least_direct_gap_eV": 0.25, "density_g_per_cm3": 5.26, "volume_Å3_per_atom": 22.82, "magnetic_order": "none", "dimensions_of_bonding": 3, "is_polar": true, "nearest_neighbours_Å": {"Cu–S": 2.28, "Cu–Se": 2.45, "In–S": 2.51}, "neighbours": {"Cu": "2 S at 2.28 and 2.29 Å and 2 Se at 2.45 and 2.46 Å [CuS₂Se₂ tetrahedron, angles 105 to 118°]", "In": "2 S at 2.51 Å and 2 Se at 2.60 and 2.61 Å [InS₂Se₂ tetrahedron, angles 106 to 112°]", "Se": "2 Cu at 2.45 and 2.46 Å and 2 In at 2.60 and 2.61 Å", "S": "2 Cu at 2.28 and 2.29 Å and 2 In at 2.51 Å"}, "shortest_distances_of_other_pairs_Å": {"Cu–In": 3.84, "Cu–Cu": 3.89, "In–In": 3.98}, "lowest_mixture_of_other_formulas": [{"formula": "CuInS2", "space_group": "I-42d", "share_of_atoms": 0.5, "formation_energy_eV_per_atom": -0.64, "structure_is_from": "the Materials Project"}, {"formula": "CuInSe2", "space_group": "I-42d", "share_of_atoms": 0.5, "formation_energy_eV_per_atom": -0.559, "structure_is_from": "the Materials Project"}], "energy_above_that_mixture_meV_per_atom": 2}, "measured": ["Measured on CuInSSe (I-42d): band gap 1.25 eV (powder, diffuse reflectance).", "Measured on InCuSeS (alloy, I-42d): band gap 1.2 eV."], "structure": {"cell": {"a": 8.006, "b": 8.007, "c": 6.958, "beta": 125.06}, "sites": [["Cu", "4a", 0, 0.1088, 0], ["In", "4a", 0.0193, 0.3709, 0.4992], ["Se", "4a", 0.3713, 0.1419, 0.2489], ["S", "4a", 0.401, 0.3873, 0.7497]], "relaxed_in": "r²SCAN", "before_relaxation": {"source": "a calculated one from the Open Quantum Materials Database", "space_group": "Cc", "cell": {"a": 8.076, "b": 8.077, "c": 7.016, "beta": 125.02}, "sites": [["Cu", "4a", 0, 0.1116, 0], ["In", "4a", 0.0196, 0.3687, 0.5], ["Se", "4a", 0.3703, 0.1409, 0.2498], ["S", "4a", 0.4015, 0.3897, 0.7503]]}}, "notes_on_the_results": {"notes": ["With a gap as narrow as this crystal's, r²SCAN can put the wrong valley lowest, as it does in Ge.", "Through its 2 Se and 2 S, Cu shares corners with 4 Cu (Cu–S/Se–Cu 116 to 117°) and 8 In. Through its 2 Se and 2 S, In shares corners with 8 Cu and 4 In (In–S/Se–In 102 to 105°).", "The formation energy is relative to fcc Cu, tetragonal In, trigonal Se and orthorhombic S₈.", "Another structure of this formula, one from the Materials Project in space group I2_12_12_1, lies 3 meV per atom above the crystal, which counts as a tie, and has nearly the same volume.", "No moments survive from a start with parallel spins.", "The band gap is direct, at Γ."]}, "run_times": {"relaxation_and_ground_state": ["The learned potential PET-MAD, first guess at the structure, which DFT may not use (8 atoms): 12 s on 4 vCPUs (Intel Xeon).", "r²SCAN single point, 5 runs (8 atoms): from 8 s (75 k-points, light settings) to 27 s (256 k-points) on 4 vCPUs (AMD EPYC), summing to 87 s.", "r²SCAN relaxation (8 atoms, 5×5×5 k-mesh, 5 steps): 15 s on 16 vCPUs (AMD EPYC).", "r²SCAN single point with band energies (8 atoms, 128 k-points, bands at 172 k-points): 16 s on 16 vCPUs (AMD EPYC).", "r²SCAN single point with band energies, 2 runs (8 atoms, 128 k-points): 13 s (bands at 5 k-points) and 15 s (bands at 10 k-points) on 4 vCPUs (AMD EPYC).", "Together these used 17 vCPU-minutes."]}}